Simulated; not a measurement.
{"film": "Rh", "face": "Rh(100)", "precursor": "Rh(CH2CHCH2)3", "co_reactants": ["HCOOH"], "about": "A calculated cycle of thermal atomic layer deposition (ALD), in growth on one face of the film itself, so it says nothing of nucleation on another material. Its values are calculated, and use a measurement only where they say so. The precursor and the process may never have been tried, and volatility wasn't calculated. * marks an adsorbed species, (g) a gas and (s) a solid. Formulas show which atoms are joined, and no multiple bonds.", "caveat": "In rev-vdW-DF2's tests of this slab with Cl, CO and an adatom, a finer k-mesh than the energies' moved an energy of adsorption by up to 0.01 eV (0.6%), a wider cell (where the site was the same) by 0.007 eV (0.4%), and more held layers by 0.02 eV (1.1%), where the percentages are of those energies' mean size.", "series": ["Thermal ALD on Rh(100) with HCOOH, in which the metal's precursor changes", "Thermal ALD on Rh(100) from Rh(CH2CHCH2)3, in which the co-reactant changes", "Thermal ALD from Rh(CH2CHCH2)3 and HCOOH, in which the film or its face changes"], "conditions": "Rh(CH2CHCH2)3 at 10 Pa for 2 s, then HCOOH at 100 Pa for 10 s, each followed by 5 s in vacuum.", "method": {"slab": "The slab was cut from the crystal at rev-vdW-DF2's lattice (a = 3.811 Å), and is 7.6 Å thick, with its lowest 60% of atoms held. In rev-vdW-DF2 its surface energy is 14% above that of the lowest face that was tried, (111).", "dft": "Plane-wave PAW DFT in our DFT code. Each adsorbed fragment and each step was calculated alone on a slab about 11 to 14 Å wide. Learned potentials proposed poses and paths, and rev-vdW-DF2 gave the structures and the adsorbates' harmonic vibrations. r²SCAN+rVV10, optB88-vdW and RPBE are single points on those. optB88-vdW is close kin to rev-vdW-DF2, so their agreement shows little. RPBE has no dispersion, and can leave a molecule unbound on those structures, which acts as a false barrier to its landing, so its kinetics means little for bulky precursors.", "network": "The steps were listed by rule: the loss of each ligand, the scissions of small fragments, chosen transfers of H and of ligands, and the ways to volatile products. A step outside that list may be faster. A metal complex or silane that any of our cycles doses is taken only in the pose in which it lands, even where a step makes it on the face. Some have a form that is lower by 0.2 to about 2 eV, so such a step can be far too slow. A larger ligand breaks down only by the one or two routes that a rough search with the learned potential PET-MAD found easiest, and takes H in one order. That choice matters: for one Ru precursor, adding other cycles' carbon fragments cut the growth 7 to 600 times, and the precursor's own deposition thousands of times.", "rates": "Harmonic transition-state theory, on the adsorbates' own modes less a saddle's lowest, with those under 50 cm⁻¹ raised to that, and ideal gases with their full entropy. There's no tunnelling, and equivalent paths count once. Diffusion and a molecule's landing in its adsorbed state are assumed to have no barrier. An atom joins or leaves a solid, with no barrier, as a bare adatom. On a flat face a lone one usually lies well above the solid, so the last ligand may leave more easily at a real step or island. A metal atom can also do so with one of the face's O, as at a kink, and in a further run with one halogen. Either can give etching, which may or may not be real. Where DFT's layers of a compound film's own elements, or of Al or Zn, gather into islands, atoms also pass straight between those and the solids, which can speed etching as well as growth, though a step's values are a lone adatom's. Other atoms first have to leave theirs.", "simulation": "Our own mean-field rate equations, with 15 sites a nm² and nothing fitted to measurements, ran from the clean face for up to 100 cycles. Residues can go on building up for thousands, so even a growth that isn't marked as still changing may later fall, or stop. By-products never return, one with a metal, Si or B but no C or H leaves no faster than its vapour pressure in that functional allows (where it isn't also a reactant, and the calculated solids and 100 Pa of O2 can make it up; RPBE's is often many powers of ten above the others', and can give false etching), and the face keeps its structure. In a cycle, residues stay on top and block the face, and a solid that their chemical potentials favour is only noted. The precursor was also run by itself, on the steps that all its cycles on this face share, and once more with its metal's carbides, nitrides, oxides and phosphides free to grow and one atomic layer of the film within reach. Any carbon of its own can also become graphite, with no barrier, in a third such run, and in no other. In those three its own O, and its N except on a nitride, are crowded as its other fragments are. No other solid has a surface of its own, so the model can miss the growth of an oxide that ends a real window. The cycles ended sooner only where they repeated exactly, or were very slow to integrate. Any others are marked as still changing if their deposit varied by over 5% plus 0.005 atoms a nm² in the last 30, unless they swing. A swing's mean can depend on the time steps. Bare foreign adatoms that are under 1e-20 a site name no solid, unless the face also holds islands of them, or bare carbon chains.", "crowding": "A fragment's binding weakens as in DFT's layers of it, or of one with the same two or more atoms other than H, and steeply beyond the densest, which a small cell can make too sharp for a large ligand. Any other, and NH3, is raised by the layer's spreading pressure times its van der Waals footprint, and if it's volatile by at most its binding. Any attraction in DFT's layers is left out, unless single atoms gather into islands. A gas with a calculated vapour pressure counts as volatile above 1e-4 Pa, a sharp switch that can itself start or stop the growth. Only this cycle's own layers lend their curves, so another cycle on this face may crowd the same fragment differently. A molecule that may lie on top of the layer takes almost no room, so one that evaporates slowly can pile up past a layer. A metal complex's saddle is raised as its reactants are, and any other by the mean of its two sides. There are no hydrogen bonds between unlike species, so NH3 and H2O are hindered too much. In 5678 of our rev-vdW-DF2 calculations of a fragment or a saddle in a layer of another, made after this rule was chosen, the mean rise was 0.52 eV, and 0.80 eV by this rule, whose mean error was 0.50 eV (77% of the rises' mean size). 40% of those layers were of O, CO, Cl or F, and 75% on pure metals. A full layer can jam, since a step's products need their whole size in it, which can give a false lack of growth. Growth can be very sensitive to those sizes: making one residue 7% smaller cut one cycle's a hundredfold, and giving fragments that differ only in H their own sizes, in place of one, moved some onsets by over 200 K, in several functionals alike. The model also assumes that H crowds only H, that bare metal atoms crowd only each other, that a co-reactant's own O, N, halogen, Si, B, Al or Zn species crowd only each other (but for O beside a halide or oxide precursor), and that all the rest crowd each other. In DFT's layers those groups do crowd each other. The assumption stands in for a real layer's defects and for reactions on top of it, so the groups' amounts can add up to more than a real face holds. One further run has a single group. Where a layer was calculated in two cells, and its lone fragment binds more strongly in the wider one than in the narrower, that gain is left out, as is any smaller repulsion."}, "checks_against_measurements": ["This model missed our pass mark against published processes (70% of each outcome right, and temperatures within 50 K, better than guessing their median and 75% in order). So did an earlier version, whose cases guided its changes. It ran at its own doses, on flat faces, and is fitted to no case, but wasn't built blind to any. Growth counted, self-limited or not, at any temperature that the paper tried, unless one foreign solid stayed favoured. The figures are rev-vdW-DF2's. Its new cases are too few for a pass. Of 6 processes that grew the metal, it grew it in 3, but all of those are just old cases with one more dose. In 6 that grew an oxide or a nitride, it grew no metal, but nothing else either. For 7 precursors, its temperatures of decomposition were a mean 219 K from the published ones (42% of the absolute temperature; +162 K with its sign), or 120 K (23%; +40 K) if their carbon can become graphite, against 85 K for guessing their median. Many of the published ones are only upper bounds, and one is disputed. On the old cases, which are no test of the changes, it grew the metal in 19 of the 24 that did (RPBE in 4, and rev-vdW-DF2 in 2 if every adsorbate crowds every other), and wrongly in 3 of the 11 that didn't. It was off by 78 K (16%; +58 K) in 18 lowest reported temperatures of growth, against 47 K for guessing, and by 267 K (50%; +255 K) in 8 of decomposition, or 126 K (24%; +37 K) with graphite, against 86 K. Temperatures outside 50 to 650 °C count as those ends, and without graphite 9 of the 15 precursors didn't decompose below 650 °C. Most of the processes that grew the metal burn the ligands of Ru, Rh or Ir, and none confirms the model's growth from a chloride, or of a silicide or an aluminide.", "The model also missed our pass mark on published processes for Co, Cu, Ni, Pt, W and four nitrides, with no silicide or aluminide among them. They were listed beforehand, but the model was then changed after runs on closely related cycles, and a few weren't calculated. In rev-vdW-DF2 it grew the metal in 13 of 15 that did (7 if every adsorbate crowds every other, and 4 in RPBE), though two of those were only a Cu precursor's own decomposition. The count stayed at 13 until more of nitrogen's steps were added, which made it 14, but that came after these results had been seen, so the gain is no test. It grew the metal in just 2 of 12 more that had been set aside as poorer tests. It grew a conducting nitride in 2 of 10 that did, and only from 450 °C. Of 28 that gave an oxide, another nitride or nothing, it wrongly grew the conductor in 11 (4 with that crowding), and nothing in 14. With O₂ or O₃ as the only co-reactant, all 12 processes of Co, Cu, Ni and W really gave oxides, but it gave the metal in 7. It was off by a mean 122 K (23% of the absolute temperature; +89 K with its sign) in 11 lowest reported temperatures of growth, most of all on the nitrides, against 79 K for guessing their median. In 11 temperatures of decomposition, many only bounds and none on Cu or Ni, it was off by 264 K (51%; +264 K), or 135 K (26%; +84 K) with graphite, against 66 K. Those figures count as 650 °C the 2 that didn't grow below that, and the 7 that didn't decompose (1 with graphite).", "Against the tabulated enthalpies of 26 whole reactions of 12 precursors (halides, carbonyls and RuO₄), for each molecule of precursor, the mean absolute error was 1.57 eV (47% of the mean size) in rev-vdW-DF2, 1.59 (47%) in r²SCAN+rVV10, 1.94 (57%) in optB88-vdW and 1.76 (52%) in RPBE. Every one was too far uphill in every method, so the methods' spread doesn't show this error. VASP repeated three of them in all but RPBE, and was a further 0.05 to 0.36 eV uphill (2% to 13% of the error). In rev-vdW-DF2, 93 differences between them of over 0.3 eV (5.1 on average) were 15% off, and 95% had the right sign. So rev-vdW-DF2 missed our pass mark (0.5 eV and 15%). For 3 that burn two precursors' ligands, the mean absolute error was 5.53 eV (8.9% of the mean size) in rev-vdW-DF2, 4.46 (7.1%) in r²SCAN+rVV10, 5.67 (9.1%) in optB88-vdW and 4.88 (7.8%) in RPBE. So rev-vdW-DF2 missed our pass mark (the same).", "Against 15 barriers of small molecules on Ru, Rh, Ir and NiAl, derived from measurements (three are those of functionals that match molecular beams, one of them RPBE), the mean absolute error was 0.41 eV (46% of the mean size) in rev-vdW-DF2, 0.50 (55%) in r²SCAN+rVV10, 0.35 (39%) in optB88-vdW and 0.16 (18%) in RPBE. On average rev-vdW-DF2 put the 7 from the gas 0.56 eV (77%) too low, the 5 splittings on the surface 0.29 eV (31%) too low and the 3 recombinations 0.28 eV (22%) too high. In rev-vdW-DF2, 29 differences between them of over 0.2 eV (0.87 on average) were 58% off, and 86% had the right sign. So rev-vdW-DF2 missed our pass mark (0.2 eV and 25%, with differences under 50% off and 85% right in sign). RPBE met it. Trends between faces are barely tested. No measured case had a halogen, a precursor or a large ligand, or was on Mo or a silicide.", "Against 9 binding energies of H, O and small molecules on Ru, Rh and Ir, derived from measurements, the mean absolute error was 0.33 eV (29% of the mean size) in rev-vdW-DF2, 0.49 (43%) in r²SCAN+rVV10, 0.33 (29%) in optB88-vdW and 0.29 (25%) in RPBE. In rev-vdW-DF2, all of them were too strong. RPBE's error is mostly that of NH₃ and two alkanes, which it binds too weakly or not at all. In rev-vdW-DF2, 7 differences between them of over 0.2 eV (0.61 on average) were 25% off, and 100% had the right sign. So rev-vdW-DF2 missed our pass mark (0.2 eV and 25%, with differences under 50% off and 85% right in sign). Trends between faces are barely tested. No measured case had a halogen, a precursor or a large ligand, or was on Mo or a compound."], "this_network": {"fragments": 49, "steps": {"with a saddle": 81, "with no saddle on their lowest proposed path": 1}, "layers": 12}, "how_steps_are_given": "Each functional's list is the reaction energy and the barrier (electronic, in eV), and log10 of the rate constant per second at 200, 300 and 400 °C. All are for the bare face, and count from reactants that lie apart, so crowding changes them. A rate is the constant times each reactant's coverage, and a landing's is for one site at its dose's pressure. The bonds and the prefactor are rev-vdW-DF2's, and the prefactor goes with the electronic barrier at 300 °C. The lists of fastest steps rank only scissions, chosen transfers and desorption, and not additions or most other reverse steps, which may be faster.", "cycle": {"simulation": "rev-vdW-DF2's at 400 °C", "outcome": "self-limited growth", "its mean cycle's balance for each Rh atom, to two figures, without traces but with side reactions, which an endless supply of gas can make huge": "Rh(CH2CHCH2)3(g) + 180000 HCOOH(g) → Rh(s) + 170000 CO2(g) + 0.27 C2H2(g) + 3600 CO(g) + 170000 H2(g) + 3600 H2O(g)", "route": "One closed route along that cycle's net flows, for one unit of Rh. Others run beside it, so its net reaction needn't be the balance.", "net": {"reaction": "Rh(CH2CHCH2)3(g) + 9 HCOOH(g) → Rh(s) + 18 CO(g) + 33/2 H2(g)", "electronic energy, and free energy at 200, 300 and 400 °C with each gas at 1 bar, in eV": {"rev-vdW-DF2": [21.38, 1.24, -2.1, -5.47], "r²SCAN+rVV10": [23.5, 3.35, 0.01, -3.35], "optB88-vdW": [19.85, -0.29, -3.63, -6.99], "RPBE": [18.21, -1.94, -5.28, -8.64]}, "agreement": "The functionals disagree on the sign at 300 °C, where they differ by up to 5.29 eV, or 192% of its mean size.", "by_other_methods": {"about": "Enthalpy at 298 K, partly from measurement. The gases and the solid's free atoms are in each method, in Gaussians, with rev-vdW-DF2's vibrations. The atoms condense by their elements' measured enthalpies of sublimation (CRC Handbook, 2000), and a compound forms from its elements in rev-vdW-DF2. It has no spin–orbit coupling, whose lowering of a heavy atom would put deposition further downhill. No rate or simulation uses it. Against the tabulated enthalpies of 12 reductions of gaseous halides and oxides by H₂, the mean absolute error was 0.46 eV (20% of the mean size) in ωB97M-V, 0.55 (23%) in ωB97M(2) and 0.35 (15%) in CCSD(T). So ωB97M-V missed our pass mark (0.5 eV and 15%). On the 26 reactions by which the slabs' methods were checked, the mean absolute error was 0.72 eV (21% of the mean size) in ωB97M-V, 0.85 (25%) in ωB97M(2) and 0.32 (9.4%) in CCSD(T). On the 3 that burn ligands, the mean absolute error was 1.68 eV (2.7% of the mean size) in ωB97M-V, 1.68 (2.7%) in ωB97M(2) and 0.32 (2.1%) in CCSD(T) (on the 1 that gave a value). No scored case had Rh or Ir.", "enthalpy_at_25_°C_eV": {"CCSD(T)": 11.71, "ωB97M-V": 12.59, "ωB97M(2)": 12.64}}}, "doses": [{"dose": "Rh(CH2CHCH2)3", "sum": "Rh(CH2CHCH2)3(g) → Rh(s) + 15/2 H2(g) + 9 C*", "steps": [{"step": "Rh(CH2CHCH2)3(g) → Rh(CH2CHCH2)3*", "rev-vdW-DF2": [-4.21, 0.0, 3.7, 3.7, 3.7], "r²SCAN+rVV10": [-4.93, 0.0, 3.7, 3.7, 3.7], "optB88-vdW": [-4.09, 0.0, 3.7, 3.7, 3.7], "RPBE": [-1.49, 0.0, 3.7, 3.7, 3.7]}, {"step": "Rh(CH2CHCH2)3* → Rh(CH2CHCH2)2* + CH2CHCH2*, with no saddle by assumption", "note": "Many starts of Rh(CH2CHCH2)3* fell apart as they relaxed on the learned potential PET-MAD, so the simulation lets it split and rejoin with no saddle, beside any path that has one. DFT didn't test that.", "reaction_energy_eV": {"rev-vdW-DF2": -0.74, "r²SCAN+rVV10": -0.87, "optB88-vdW": -0.69, "RPBE": -0.81}}, {"step": "Rh(CH2CHCH2)2* → Rh(CH2CHCH2)(CH2CHCH)* + H*", "rev-vdW-DF2": [-0.2, 0.41, 9.6, 10.3, 10.7], "r²SCAN+rVV10": [-0.2, 0.42, 9.5, 10.2, 10.6], "optB88-vdW": [-0.21, 0.43, 9.4, 10.1, 10.6], "RPBE": [-0.09, 0.44, 9.3, 10.0, 10.5], "bonds_at_the_saddle": "C–H 1.61 Å", "log10_prefactor": 13.8}, {"step": "Rh(CH2CHCH2)(CH2CHCH)* → Rh(CH2CHCH2)* + CH2CHCH*", "rev-vdW-DF2": [0.01, 0.22, 10.2, 10.6, 11.0], "r²SCAN+rVV10": [-0.03, 0.24, 10.0, 10.5, 10.9], "optB88-vdW": [0.03, 0.2, 10.4, 10.8, 11.1], "RPBE": [-0.03, 0.09, 11.6, 11.8, 12.0], "bonds_at_the_saddle": "Rh–C 2.51 Å", "log10_prefactor": 12.6}, {"step": "Rh(CH2CHCH2)* → Rh* + CH2CHCH2*", "rev-vdW-DF2": [-0.09, 0.22, 10.6, 11.0, 11.3], "r²SCAN+rVV10": [-0.12, 0.18, 11.0, 11.3, 11.5], "optB88-vdW": [-0.08, 0.24, 10.4, 10.8, 11.1], "RPBE": [-0.03, 0.35, 9.2, 9.8, 10.3], "bonds_at_the_saddle": "Rh–C 3.46 Å", "log10_prefactor": 12.9}, {"step": "CH2CHCH2* → CH2CHCH* + H*", "times": "2", "rev-vdW-DF2": [-0.13, 0.35, 10.2, 10.6, 10.9], "r²SCAN+rVV10": [-0.21, 0.31, 10.6, 10.9, 11.2], "optB88-vdW": [-0.04, 0.44, 9.2, 9.8, 10.2], "RPBE": [0.02, 0.48, 8.7, 9.4, 9.9], "bonds_at_the_saddle": "C–H 1.62 Å", "log10_prefactor": 13.7}, {"step": "CH2CHCH* → CH2CCH* + H*", "times": "3", "rev-vdW-DF2": [-0.34, 0.24, 11.4, 11.7, 11.9], "r²SCAN+rVV10": [-0.38, 0.25, 11.3, 11.6, 11.8], "optB88-vdW": [-0.31, 0.29, 10.9, 11.3, 11.6], "RPBE": [-0.32, 0.26, 11.2, 11.5, 11.8], "bonds_at_the_saddle": "C–H 1.56 Å", "log10_prefactor": 13.8}, {"step": "CH2CCH* → CHCCH* + H*", "times": "3", "rev-vdW-DF2": [0.21, 0.82, 6.1, 7.3, 8.2], "r²SCAN+rVV10": [0.14, 0.79, 6.4, 7.6, 8.5], "optB88-vdW": [0.29, 0.93, 4.9, 6.4, 7.4], "RPBE": [0.32, 0.93, 4.9, 6.4, 7.4], "bonds_at_the_saddle": "C–H 1.43 Å", "log10_prefactor": 14.6}, {"step": "CHCCH* → CHC* + CH*", "times": "3", "rev-vdW-DF2": [-0.73, 0.86, 4.3, 5.8, 6.9], "r²SCAN+rVV10": [-0.85, 0.86, 4.3, 5.8, 6.9], "optB88-vdW": [-0.63, 0.95, 3.4, 5.1, 6.3], "RPBE": [-0.68, 0.93, 3.6, 5.2, 6.4], "bonds_at_the_saddle": "C–C 1.79 Å", "log10_prefactor": 13.4}, {"step": "CHC* → C2* + H*", "times": "3", "rev-vdW-DF2": [0.84, 1.5, -1.5, 1.1, 2.9], "r²SCAN+rVV10": [0.73, 1.49, -1.4, 1.2, 3.0], "optB88-vdW": [0.82, 1.49, -1.4, 1.1, 3.0], "RPBE": [0.9, 1.55, -2.1, 0.6, 2.5], "bonds_at_the_saddle": "C–H 1.63 Å", "log10_prefactor": 14.3}, {"step": "C2* → 2 C*", "times": "3", "rev-vdW-DF2": [-1.88, 0.79, 4.3, 5.7, 6.7], "r²SCAN+rVV10": [-2.01, 0.79, 4.3, 5.7, 6.7], "optB88-vdW": [-1.68, 0.91, 3.0, 4.6, 5.8], "RPBE": [-1.75, 0.85, 3.7, 5.2, 6.3], "bonds_at_the_saddle": "C–C 1.80 Å", "log10_prefactor": 12.7}, {"step": "CH* → C* + H*", "times": "3", "rev-vdW-DF2": [-0.2, 0.64, 7.6, 8.6, 9.3], "r²SCAN+rVV10": [-0.31, 0.61, 8.0, 9.0, 9.6], "optB88-vdW": [-0.14, 0.74, 6.7, 7.8, 8.7], "RPBE": [-0.11, 0.73, 6.7, 7.9, 8.7], "bonds_at_the_saddle": "C–H 1.39 Å", "log10_prefactor": 14.3}, {"step": "2 H* → H2*, with no saddle by assumption", "times": "15/2", "note": "Many starts of H2* fell apart as they relaxed on the learned potential PET-MAD, so the simulation lets it split and rejoin with no saddle, beside any path that has one. DFT didn't test that.", "reaction_energy_eV": {"rev-vdW-DF2": 0.99, "r²SCAN+rVV10": 1.2, "optB88-vdW": 0.89, "RPBE": 0.8}}, {"step": "H2* → H2(g)", "times": "15/2", "rev-vdW-DF2": [0.05, 0.05, 11.3, 11.2, 11.2], "r²SCAN+rVV10": [0.08, 0.08, 11.0, 11.0, 11.0], "optB88-vdW": [0.07, 0.07, 11.1, 11.1, 11.1], "RPBE": [-0.05, 0.0, 12.4, 12.1, 11.9], "log10_prefactor": 11.7}, {"step": "Rh* → Rh(s)", "reaction_energy_eV": {"rev-vdW-DF2": -0.83, "r²SCAN+rVV10": -0.84, "optB88-vdW": -0.76, "RPBE": -0.67}}]}, {"dose": "HCOOH", "sum": "9 HCOOH(g) + 9 C* → 18 CO(g) + 9 H2(g)", "steps": [{"step": "HCOOH(g) → HCOOH*", "times": "9", "rev-vdW-DF2": [-0.79, 0.0, 5.1, 5.0, 5.0], "r²SCAN+rVV10": [-0.98, 0.0, 5.1, 5.0, 5.0], "optB88-vdW": [-0.82, 0.0, 5.1, 5.0, 5.0], "RPBE": [-0.17, 0.0, 3.3, 3.2, 3.1]}, {"step": "HCOOH* → HCO* + OH*", "times": "9", "rev-vdW-DF2": [-0.73, 0.28, 8.7, 9.2, 9.5], "r²SCAN+rVV10": [-0.97, 0.15, 10.2, 10.4, 10.5], "optB88-vdW": [-0.7, 0.3, 8.6, 9.1, 9.4], "RPBE": [-0.29, 0.67, 4.6, 5.8, 6.6], "bonds_at_the_saddle": "C–O 1.61 Å", "log10_prefactor": 11.7}, {"step": "HCO* → CO* + H*", "times": "9", "rev-vdW-DF2": [-0.65, 0.51, 9.2, 10.0, 10.6], "r²SCAN+rVV10": [-0.66, 0.45, 9.8, 10.5, 11.0], "optB88-vdW": [-0.65, 0.56, 8.7, 9.6, 10.2], "RPBE": [-0.87, 0.5, 9.4, 10.1, 10.7], "bonds_at_the_saddle": "C–H 1.43 Å", "log10_prefactor": 14.5}, {"step": "OH* → H* + O*", "times": "9", "rev-vdW-DF2": [0.03, 0.86, 5.6, 6.9, 7.8], "r²SCAN+rVV10": [-0.03, 0.95, 4.7, 6.1, 7.2], "optB88-vdW": [0.06, 0.92, 5.0, 6.4, 7.4], "RPBE": [0.17, 0.95, 4.6, 6.1, 7.1], "bonds_at_the_saddle": "O–H 1.44 Å", "log10_prefactor": 14.5}, {"step": "C* + O* → CO*", "times": "9", "rev-vdW-DF2": [-0.24, 1.76, -6.1, -2.8, -0.5], "r²SCAN+rVV10": [-0.05, 1.95, -8.1, -4.5, -2.0], "optB88-vdW": [-0.37, 1.76, -6.1, -2.8, -0.5], "RPBE": [-0.64, 1.67, -5.1, -2.0, 0.2], "bonds_at_the_saddle": "C–O 1.87 Å", "log10_prefactor": 12.6}, {"step": "CO* → CO(g)", "times": "18", "rev-vdW-DF2": [2.12, 2.12, -6.1, -2.3, 0.3], "r²SCAN+rVV10": [2.33, 2.33, -8.4, -4.2, -1.3], "optB88-vdW": [2.06, 2.06, -5.5, -1.8, 0.7], "RPBE": [1.66, 1.66, -1.3, 1.7, 3.7], "log10_prefactor": 16.3}, {"step": "2 H* → H2*, with no saddle by assumption", "times": "9", "values": "as above"}, {"step": "H2* → H2(g)", "times": "9", "values": "as above"}]}]}, "competing_reactions": {"fastest_steps_of_each_reactant_and_ligand": {"Rh(CH2CHCH2)3*": [{"step": "Rh(CH2CHCH2)3* → Rh(CH2CHCH2)2* + CH2CHCH2*", "rev-vdW-DF2": [-0.74, 0.0, 13.0, 13.1, 13.1], "r²SCAN+rVV10": [-0.87, 0.0, 13.0, 13.1, 13.1], "optB88-vdW": [-0.69, 0.04, 12.6, 12.6, 12.6], "RPBE": [-0.81, 0.1, 11.9, 12.0, 12.1], "bonds_at_the_saddle": "Rh–C 2.43 Å", "log10_prefactor": 13.1}, {"step": "Rh(CH2CHCH2)3* → Rh(CH2CHCH2)2(CH2CHCH)* + H*", "rev-vdW-DF2": [-0.49, 0.24, 11.5, 11.8, 12.0], "r²SCAN+rVV10": [-0.62, 0.24, 11.5, 11.8, 12.1], "optB88-vdW": [-0.44, 0.27, 11.2, 11.6, 11.8], "RPBE": [-0.33, 0.27, 11.2, 11.6, 11.8], "bonds_at_the_saddle": "C–H 1.59 Å", "log10_prefactor": 13.9}, {"step": "Rh(CH2CHCH2)3* + H* → Rh(CH2CHCH2)2* + CH3CHCH2*", "note": "Its top is the highest of several saddles.", "rev-vdW-DF2": [-0.32, 1.1, 0.6, 2.7, 4.2], "r²SCAN+rVV10": [-0.33, 1.15, 0.1, 2.3, 3.9], "optB88-vdW": [-0.35, 1.15, 0.1, 2.3, 3.9], "RPBE": [-0.59, 1.08, 0.9, 2.9, 4.4], "bonds_at_the_saddle": "Rh–C 2.22 Å, C–H 1.26 Å", "log10_prefactor": 12.5}, {"step": "Rh(CH2CHCH2)3* → Rh(CH2CHCH2)3(g)", "rev-vdW-DF2": [4.21, 4.21, -27.8, -19.8, -14.2], "r²SCAN+rVV10": [4.93, 4.93, -35.5, -26.1, -19.6], "optB88-vdW": [4.09, 4.09, -26.5, -18.7, -13.3], "RPBE": [1.49, 1.49, 1.2, 4.1, 6.2], "log10_prefactor": 17.2}], "HCOOH*": [{"step": "HCOOH* → HCOO* + H*", "rev-vdW-DF2": [-0.68, 0.4, 10.5, 11.0, 11.3], "r²SCAN+rVV10": [-0.82, 0.41, 10.4, 10.9, 11.2], "optB88-vdW": [-0.69, 0.41, 10.5, 10.9, 11.2], "RPBE": [-0.5, 0.46, 9.8, 10.4, 10.8], "bonds_at_the_saddle": "O–H 1.48 Å", "log10_prefactor": 14.5}, {"step": "HCOOH* → COOH* + H*", "rev-vdW-DF2": [-0.78, 0.22, 10.2, 10.4, 10.6], "r²SCAN+rVV10": [-1.0, 0.07, 11.8, 11.7, 11.7], "optB88-vdW": [-0.67, 0.32, 9.2, 9.6, 9.9], "RPBE": [-0.4, 0.56, 6.6, 7.4, 8.0], "bonds_at_the_saddle": "C–H 1.32 Å", "log10_prefactor": 12.4}, {"step": "HCOOH* → HCOOH(g)", "rev-vdW-DF2": [0.79, 0.79, 8.2, 9.5, 10.4], "r²SCAN+rVV10": [0.98, 0.98, 6.1, 7.8, 9.0], "optB88-vdW": [0.82, 0.82, 7.8, 9.2, 10.1], "RPBE": [0.17, 0.17, 13.0, 13.1, 13.1], "log10_prefactor": 16.4}], "CH2CHCH2*": [{"step": "CH2CHCH2* → CH2CHCH* + H*", "values": "as above"}]}, "the_precursor_alone": {"about": "One dose and purge of the precursor on the clean face at 400 °C, in rev-vdW-DF2's simulation.", "gases_given_off_less_taken_up_per_nm2": {"H2(g)": 10, "Rh(CH2CHCH2)3(g)": -1.4, "C2H2(g)": 0.43}, "left_on_each_nm2": {"C*": 12}, "one_of_its_routes": "Rh(CH2CHCH2)3(g) → Rh(s) + 15/2 H2(g) + 9 C*", "steps": [{"step": "Rh(CH2CHCH2)3(g) → Rh(CH2CHCH2)3*", "values": "as above"}, {"step": "Rh(CH2CHCH2)3* → Rh(CH2CHCH2)2* + CH2CHCH2*, with no saddle by assumption", "values": "as above"}, {"step": "Rh(CH2CHCH2)2* → Rh(CH2CHCH2)* + CH2CHCH2*", "rev-vdW-DF2": [-0.07, 0.28, 10.0, 10.5, 10.9], "r²SCAN+rVV10": [-0.03, 0.33, 9.5, 10.1, 10.5], "optB88-vdW": [-0.14, 0.23, 10.5, 11.0, 11.3], "RPBE": [-0.14, 0.25, 10.3, 10.8, 11.1], "bonds_at_the_saddle": "Rh–C 3.08 Å", "log10_prefactor": 13.0}, {"step": "Rh(CH2CHCH2)* → Rh* + CH2CHCH2*", "values": "as above"}, {"step": "CH2CHCH2* → CH2CHCH* + H*", "times": "3", "values": "as above"}, {"step": "CH2CHCH* → CH2CCH* + H*", "times": "3", "values": "as above"}, {"step": "CH2CCH* → CHCCH* + H*", "times": "3", "values": "as above"}, {"step": "CHCCH* → CHC* + CH*", "times": "3", "values": "as above"}, {"step": "CHC* → C2* + H*", "times": "3", "values": "as above"}, {"step": "C2* → 2 C*", "times": "3", "values": "as above"}, {"step": "CH* → C* + H*", "times": "3", "values": "as above"}, {"step": "2 H* → H2*, with no saddle by assumption", "times": "15/2", "values": "as above"}, {"step": "H2* → H2(g)", "times": "15/2", "values": "as above"}, {"step": "Rh* → Rh(s)", "values": "as above"}]}, "by_thermodynamics": {"about": "Each reactant's most favourable overall reaction by itself or with the film, whatever its rate, among the calculated solids and this network's gases, by rev-vdW-DF2's free energy at 300 °C.", "Rh(CH2CHCH2)3": {"reaction": "Rh(CH2CHCH2)3(g) → Rh(s) + 21/4 C(s) + 15/4 CH4(g)", "electronic energy, and free energy at 200, 300 and 400 °C with each gas at 1 bar, in eV": {"rev-vdW-DF2": [-5.27, -6.95, -7.27, -7.58], "r²SCAN+rVV10": [-5.4, -7.09, -7.41, -7.71], "optB88-vdW": [-5.31, -6.99, -7.31, -7.62], "RPBE": [-4.77, -6.46, -6.78, -7.08]}, "agreement": "The functionals agree on the sign at 300 °C, where they differ by up to 0.63 eV, or 9% of its mean size."}, "HCOOH": {"reaction": "HCOOH(g) → 3/4 CO2(g) + 1/4 CH4(g) + 1/2 H2O(g)", "electronic energy, and free energy at 200, 300 and 400 °C with each gas at 1 bar, in eV": {"rev-vdW-DF2": [-0.48, -0.78, -0.84, -0.9], "r²SCAN+rVV10": [-0.51, -0.81, -0.87, -0.93], "optB88-vdW": [-0.5, -0.8, -0.86, -0.92], "RPBE": [-0.62, -0.92, -0.98, -1.04]}, "agreement": "The functionals agree on the sign at 300 °C, where they differ by up to 0.14 eV, or 16% of its mean size."}}, "decomposition_in_the_gas": {"method": "Single points in Gaussian bases in our DFT code, on PBE0-D3(BJ) structures, for the single steps that a search with the learned potential OrbMol-v2 found likeliest. Saddles have transition-state theory's rates, and bonds that break without one a ceiling, from rejoining at every collision. The rates are for 10 Pa of the vapour in 100 Pa of N2, and are forward ones alone, so less is lost where the products rejoin. Surfaces, chains and routes of several steps aren't counted, and can be far faster. Against 5 measured rates of silanes' and aluminium alkyls' eliminations at high pressure, the rates were off by a mean factor of 18.1 in ωB97M-V, 19.8 in PBE0-D3(BJ) and 86.0 in r²SCAN-D4. As free-energy barriers, in ωB97M-V, 8 differences between them of over 0.2 eV (0.68 on average) were 29% off, and 100% had the right sign. So ωB97M-V missed our pass mark (tenfold, with differences under 50% off and 85% right in sign). No transition metal's rate was checked, nor the slowing at low pressure. These rates aren't in the simulation.", "Rh(CH2CHCH2)3": {"fastest_at_400_°C": "Rh(CH2CHCH2)3 → Rh(CH2CHCH2)2 + CH2CHCH2", "doubts": ["Some of these results are doubtful; see the notes after them."], "log10 of a ceiling on the calculated channels' forward rate per second at 200, 300 and 400 °C": {"ωB97M-V": [-1.8, 1.6, 3.9], "PBE0-D3(BJ)": [-2.3, 1.6, 4.2], "r²SCAN-D4": [-3.0, 1.0, 3.7], "ωB97M(2)": [-7.4, -2.7, 0.6], "CCSD(T)": [-5.3, -1.0, 2.1]}, "notes_on_the_results": {"doubts": ["The total lacks Rh(CH2CHCH2)3 → RhH(CH2CHCH2)2 + CH2CCH2, which has no rate but may be faster.", "ωB97M-V's energy of Rh(CH2CHCH2)3 → Rh(CH2CHCH2)2 + CH2CHCH2 is 34 kJ/mol below CCSD(T)'s 261 (both electronic), so the main value is unsure.", "The energy of Rh(CH2CHCH2)3 → Rh(CH2CHCH2)2 + CH2CHCH2 by ωB97M(2) lies 51 kJ/mol outside the other functionals' 221 to 227 (all electronic). Either side may be wrong."]}}, "HCOOH": {"fastest_at_400_°C": "HCOOH → H2O + CO", "log10 of the calculated channels' forward rate per second at 200, 300 and 400 °C": {"ωB97M-V": [-18.4, -13.1, -9.4], "PBE0-D3(BJ)": [-18.0, -12.8, -9.1], "r²SCAN-D4": [-16.7, -11.7, -8.2], "ωB97M(2)": [-18.3, -13.0, -9.3], "CCSD(T)": [-18.4, -13.1, -9.3]}}}}, "simulated_growth": {"about": "Simulated every 25 °C. Growth is the metal's atoms a nm² in the last cycle, and counts from 0.15. It's unlimited, as in chemical vapour deposition, if it's over 30 or if a dose of the precursor by itself still deposits over a quarter as much after 200 to 1,900 s of it, on the shared steps, which lack any traps or routes that this cycle's add. That deposit may then still be changing, by tenfold or more. What one reactant deposits otherwise is named at about that share, and etching is a net loss of the metal. Such rates assume an endless supply of gas. Self-limited growth needn't be saturated, since the cycle may clear the residues that stop a reactant by itself. A window is where growth is self-limited, the metal's share of the deposit is within 9 at.% of the film's, the precursor doesn't go on depositing with its residues, and no foreign solid is named. One is named only if it's favoured at the end of every dose (in unlimited growth, of the precursor's), among the elements and the incomplete set of compounds, nearly all binary, that were calculated. The face also has to hold over one atom a nm² of each of its foreign elements, even if only in whole ligands, so a solid may be favoured within a window too. Of several, the one that gains most for each of its atoms is named, though another may be more stable. Where the cycles swing, and no solid passes that test in all of them, one that passes it in over half of them is named. All four functionals put every checked deposition from a halide, a carbonyl or RuO4 too far uphill, by about half of its enthalpy's mean size, so a lack of growth, or etching, may be false even where they agree.", "doubt": "As the precursor lands, a ligand already lets go of much of its hold on the metal, so its binding includes that, and its first barriers aren't those of the whole molecule. Whether a search finds such a form is partly chance, and can make similar precursors' binding differ by over 2 eV. The precursor's carbon has no sink in the model's main runs, so any that stays shuts the face, and limits the growth by assumption. A lack of deposition by the precursor alone, or a window's upper end, is therefore no sign that it's stable. In the other limit, if its carbon can also become graphite with no barrier, which may be too easy, the precursor alone first goes on depositing at 200 °C in rev-vdW-DF2. Only bare C atoms and chains become graphite, so any other fragments can jam the face, and delay that by over 100 K. At 325 to 400 °C in rev-vdW-DF2; 350 to 375 °C in optB88-vdW the cycles don't settle, but swing, and their mean is given. Such swings need the model's uniform layer, and may not be real. Near or below the simulated amounts of C*, DFT's layers rebuild the face or react, so their saturation is unsure, and a real face may go on reacting. Whether rev-vdW-DF2 has a window rests on which adsorbates are assumed to crowd each other.", "rev-vdW-DF2": {"outcomes": {"50 to 350 °C": "no growth of Rh, with solid C favoured", "375 °C": "self-limited growth, with solid C favoured", "400 to 650 °C": "self-limited growth"}, "°C": [100, 150, 200, 250, 300, 350, 400], "Rh in a cycle": [0, 0, 0, 0.005, 0.097, 0.096, 0.56], "Rh from the precursor alone, with no sink for its carbon": [0, 0, 0, 0, 0, 0, 0], "Rh from the precursor alone, if its residues can form solids, and its carbon graphite, with no barrier": [0, 0.0082, 0.92, 5.9, 56, 530, 3700], "where_the_layer_swings_from_cycle_to_cycle_so_that_the_last_ones'_mean_is_given": "325 to 400 °C", "C left in broken ligands by its first dose": [13, 13, 13, 13, 13, 12, 12], "at_350_°C_where_the_cycles_give_no_growth": {"left_on_each_nm2": {"C*": 11}}}, "r²SCAN+rVV10": {"outcomes": {"50 to 325 °C": "no growth of Rh, with solid C favoured", "350 to 425 °C": "self-limited growth, with solid C favoured", "450 to 650 °C": "self-limited growth"}, "°C": [100, 150, 200, 250, 300, 350, 400], "Rh in a cycle": [0, 0, 0, 0, 0.035, 0.43, 0.94], "Rh from the precursor alone, with no sink for its carbon": [0, 0, 0, 0, 0, 0, 0], "Rh from the precursor alone, if its residues can form solids, and its carbon graphite, with no barrier": [0, 0.011, 0.67, 6.7, 66, 610, 4200], "where_the_layer_swings_from_cycle_to_cycle_so_that_the_last_ones'_mean_is_given": "375 °C", "C left in broken ligands by its first dose": [13, 13, 13, 13, 13, 13, 12], "at_325_°C_where_the_cycles_give_no_growth": {"left_on_each_nm2": {"C*": 11, "O*": 2.2, "CHC*": 0.054}, "most_limiting_step": "C* + O* → CO*, in the dose and purge of HCOOH. Its barrier on the bare face is 1.95 eV. Made ten times faster both ways, it raises the growth a few cycles later from 0.14 to 0.64, the most of 33 tried that pile up no residue. Over the last 20 of 200 more cycles the mean growth is 0.64 with that haste, and 0.14 without."}}, "optB88-vdW": {"outcomes": {"50 to 300 °C": "no growth of Rh, with solid C favoured", "325 to 400 °C": "self-limited growth, with solid C favoured", "425 to 650 °C": "self-limited growth"}, "°C": [100, 150, 200, 250, 300, 350, 400], "Rh in a cycle": [0, 0, 0, 0, 0.077, 0.18, 0.47], "Rh from the precursor alone, with no sink for its carbon": [0, 0, 0, 0, 0, 0, 0], "Rh from the precursor alone, if its residues can form solids, and its carbon graphite, with no barrier": [0.012, 0.01, 0.73, 6.6, 64, 600, 4200], "where_the_layer_swings_from_cycle_to_cycle_so_that_the_last_ones'_mean_is_given": "325 to 400 °C", "C left in broken ligands by its first dose": [13, 13, 13, 13, 13, 12, 12], "at_300_°C_where_the_cycles_give_no_growth": {"left_on_each_nm2": {"C*": 11, "CHC*": 0.3, "O*": 0.19}, "most_limiting_step": "HCOOH* → COOH* + H*, in the dose and purge of HCOOH. Its barrier on the bare face is 0.32 eV. Made ten times faster both ways, it raises the growth a few cycles later from 0.077 to 0.19, the most of 33 tried that pile up no residue. Over the last 20 of 200 more cycles the mean growth is 0.19 with that haste, and 0.077 without."}}, "RPBE": {"outcomes": {"50 to 575 °C": "no growth of Rh, with solid C favoured", "600 to 650 °C": "self-limited growth"}, "°C": [100, 150, 200, 250, 300, 350, 400], "Rh in a cycle": [0, 0, 0, 0, 0, 0, 0], "Rh from the precursor alone, with no sink for its carbon": [0, 0, 0, 0, 0, 0, 0], "Rh from the precursor alone, if its residues can form solids, and its carbon graphite, with no barrier": [0, 0, 0.26, 3.8, 30, 360, 1900], "C left in broken ligands by its first dose": [10, 10, 10, 10, 9.2, 8.6, 8.2], "at_400_°C_where_the_cycles_give_no_growth": {"left_on_each_nm2": {"C*": 8.2}}}, "rev-vdW-DF2, if every adsorbate crowds every other": {"50 to 650 °C": "no growth of Rh, with solid C favoured"}}, "one_simulated_cycle": {"about": "The mean of the last 38 of the 100 cycles, which swing, of rev-vdW-DF2's simulation at 400 °C, on each nm². Only the largest amounts are given.", "doses": [{"dose": "Rh(CH2CHCH2)3", "gases_given_off_less_taken_up": {"H2(g)": 4.0, "Rh(CH2CHCH2)3(g)": -0.56, "C2H2(g)": 0.15}, "left_after_its_purge": {"C*": 12}}, {"dose": "HCOOH", "gases_given_off_less_taken_up": {"HCOOH(g)": -98000, "H2(g)": 96000, "CO2(g)": 96000, "CO(g)": 2000, "H2O(g)": 2000}, "left_after_its_purge": {"C*": 7.4}}]}, "simulated_window_up_to_400_°C": {"rev-vdW-DF2": "400 °C", "r²SCAN+rVV10": "none", "optB88-vdW": "none", "RPBE": "none", "agreement": "The functionals disagree on whether there is one.", "rev-vdW-DF2, if every adsorbate crowds every other": "none", "what the precursor's own deposition leaves of each window if its carbon can also become graphite with no barrier": {"rev-vdW-DF2": "none"}, "caveat": "Within rev-vdW-DF2's window, a long dose of the precursor by itself favours solid C. It might go on decomposing on that solid, which the model can't show, so a real window may end far lower.", "solids_within_a_cycle": "At 400 °C, in most or all of the last cycles, rev-vdW-DF2 favours solid C after Rh(CH2CHCH2)3, by 0.96 eV an atom. The model keeps such atoms on top, for another dose to remove, so a real film may be less pure, or that solid.", "self-limited growth, without the window's other conditions": {"rev-vdW-DF2": "375 to 400 °C", "r²SCAN+rVV10": "350 to 400 °C", "optB88-vdW": "325 to 400 °C", "RPBE": "none"}}}